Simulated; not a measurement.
{"formula": "CdAlSbS", "space_group": "R3m", "property": "surface energy and band edges", "of": {"face": "(0 1 -1 5)", "terminations": ["S, with Cd at 0.32 Å beneath it as cut", "Al, with Sb at 0.31 Å beneath it as cut"]}, "method": {"name": "r²SCAN+rVV10 on a slab", "program": "dft"}, "notes": ["The cut breaks 2.5 Al–Sb (2.62 Å), 2.5 Cd–S (2.62 Å) and 2.5 Cd–Sb (2.76 Å) bonds per nm², for the two new faces together.", "The slab's two sides differ, so its energy and stress are their means, and any pair of numbers is in the order of the terminations.", "The slab is bare and stoichiometric. A learned potential (PET-OMat) chose its cut.", "The values leave out spin–orbit coupling.", "The remaining notes are on the crystal's structure and ground state.", "Without spin–orbit coupling, a narrow gap in r²SCAN+rVV10 of a compound of Sb, Te, Hg or Tl can be too wide as well as too narrow.", "With spin–orbit coupling a gap in r²SCAN+rVV10 is usually too narrow, so it needn't be nearer the real one than the gap without."], "caution": "Some of these results are doubtful; see the notes after them.", "values": {"mean_surface_energy_J_per_m2": null, "ionisation_energy_eV": null, "electron_affinity_eV": null}, "structure": {"cell": {"a": 4.267, "c": 20.548}, "sites": [["Cd", "3a", 0, 0, 0], ["Al", "3a", 0, 0, 0.4883], ["Sb", "3a", 0, 0, 0.8657], ["S", "3a", 0, 0, 0.3769]], "relaxed_in": "r²SCAN+rVV10", "starting_structure": "a calculated one, made by putting other elements into a structure from the Materials Project or the Crystallography Open Database and relaxing it with the learned potential PET-OMat", "slab": {"atoms": 32, "thickness_A": 22.0, "surface_cell": {"a": 4.27, "b": 9.45, "gamma": 77.0}}}, "ground_state": {"method": "r²SCAN+rVV10", "program": "dft", "energy_above_hull_meV_per_atom": 36, "magnetic_order": "none"}, "notes_on_the_results": {"notes": ["As cut, the slab seems to have an electric field inside, from a polar cut or from charge that passes between its sides, and it wasn't relaxed. Another termination of this face needn't have one. Such a field tilts a slab's levels, and makes its energy depend on its thickness. So its figures are unreliable, and none is given as a value."], "on_the_method": {"known_error": "None applies, since it gives no value."}}, "run_times": {"this_property": ["The learned potential PET-OMat, first guess at the structure, which DFT may not use (4 atoms): 10 s on 4 vCPUs (Intel Xeon).", "The learned potential PET-OMat, screening and relaxations of candidate slabs, 4 runs (at most 128 atoms): from 37 s (1 face) to 2.2 min (12 faces) on 16 vCPUs, summing to 4.6 min.", "r²SCAN+rVV10 relaxation in a fixed cell (28 atoms, 12 k-points, cell with vacuum, 5 steps): 43 s on 16 vCPUs (AMD EPYC).", "r²SCAN+rVV10 single point (28 atoms, 16 k-points, cell with vacuum): 20 s on 16 vCPUs (AMD EPYC).", "r²SCAN+rVV10 single point, 3 runs (4 atoms): from 7 s (256 k-points) to 66 s (1,872 k-points) on 4 vCPUs, summing to 82 s.", "r²SCAN+rVV10 relaxation in a fixed cell, 6 runs (cell with vacuum): from 24 s (16 atoms, 36 k-points, 7 steps) to 5.0 min (80 atoms, 18 k-points, 6 steps) on 16 vCPUs (AMD EPYC), summing to 11 min.", "r²SCAN+rVV10 single point, 18 runs: from 12 s (16 atoms, 28 k-points, cell with vacuum) to 3.6 min (80 atoms, 39 k-points, cell with vacuum) on 16 vCPUs (AMD EPYC), summing to 20 min.", "r²SCAN+rVV10 single point, 4 runs: from 15 s (4 atoms, 280 k-points) to 67 s (4 atoms, 1,872 k-points) on 4 vCPUs (AMD EPYC), summing to 1.9 min.", "r²SCAN+rVV10 single point with band energies, 3 runs (cell with vacuum): from 50 s (24 atoms, 28 k-points, bands at 32 k-points) to 5.5 min (80 atoms, 39 k-points, bands at 15 k-points) on 16 vCPUs (AMD EPYC), summing to 7.3 min.", "r²SCAN+rVV10 single point with band energies (4 atoms, 196 k-points, bands at 1 k-point): 7 s on 4 vCPUs (AMD EPYC).", "HSE06 single point with band energies (4 atoms, 196 k-points, bands at 1 k-point): 28 s on 16 vCPUs (AMD EPYC).", "HSE06 single point, 3 runs (cell with vacuum): from 49 s (16 atoms, 16 k-points) to 4.3 min (56 atoms, 5 k-points) on 16 vCPUs (AMD EPYC), summing to 6.7 min.", "Together these used 14 vCPU-hours.", "These runs were for 5 cuts of its faces together."]}}